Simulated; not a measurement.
{"formula": "Na4HgP2", "space_group": "R-3m", "property": "doping limits", "method": {"name": "r²SCAN+rVV10 supercells of the charged native defects, at one k-point, corrected for their size, and set against HSE06's band edges", "program": "VASP 6.6.1, with our DFT code for the band edges and the permittivity, and pydefect 0.10.1 for the correction", "known_error": "Where two crystals' limits differed by 0.75 eV or more, the one with the lower value had reached the higher measured carrier density in 26 of 26 p-type pairs, mostly against three oxides, and 36 of 47 n-type ones, and in wide gaps the limits can be too hopeful by 0.7 eV or more."}, "notes": ["The limits are from vacancies of Na, Hg and P; interstitial Na, Hg and P; the antisites P on Na, P on Hg, Na on P, Hg on P, Hg on Na and Na on Hg. Net charges are in brackets, with any spin. With its electrons paired, each is taken at its usual charges, or, if it has none, at growing charges of both signs, up to one that is too great for it, and beyond 4 only as far as its ions' full charges lead. Unpaired electrons are tried where one of those states has a level for them. A listed state needn't be the defect's stable one anywhere in the gap, and at a high charge may include carriers that the host traps beside it. The supercell has 56 atoms, and its images lie 9.9 Å apart. There, at one mean-value k-point, away from Γ, VASP relaxed 89 defect structures with PBEsol, and then, with r²SCAN+rVV10, each defect's best at each charge that it held. A relaxation stops, often at its first step in the second functional, once it is predicted to gain under 4 meV more in the first or 8 meV in the second, and that gain is counted. One that runs out of steps may have up to 50 meV left. The size correction (after Kumagai and Oba) uses a static permittivity of 6.9 to 11.9 by axis.", "A limit is the Fermi level at which the first of these native defects costs nothing, and says nothing of whether a dopant dissolves or is shallow.", "The remaining notes are on the crystal's structure and ground state.", "Without spin–orbit coupling, a narrow gap in r²SCAN+rVV10 of a compound of Sb, Te, Hg or Tl can be too wide as well as too narrow."], "values": {"host_band_gap_eV": 1.58, "p_type_limit_above_valence_band_eV": 0.55, "n_type_limit_below_conduction_band_eV": -0.43, "growth_for_these_limits": "the best for each doping"}, "structure": {"cell": {"a": 4.949, "c": 25.442}, "sites": [["Na", "6c", 0, 0, 0.2066], ["Na", "6c", 0, 0, 0.4019], ["Hg", "3a", 0, 0, 0], ["P", "6c", 0, 0, 0.0937]], "relaxed_in": "r²SCAN+rVV10", "starting_structure": "a measured one from the Crystallography Open Database"}, "ground_state": {"method": "r²SCAN+rVV10", "program": "our DFT code", "energy_above_hull_meV_per_atom": 0, "magnetic_order": "none"}, "notes_on_the_results": {"notes": ["Aligned by the mean electrostatic potential, HSE06's valence-band top lies 0.25 eV below r²SCAN+rVV10's, and its conduction-band bottom 0.16 eV above r²SCAN+rVV10's, whose gap is 1.17 eV with the supercell's settings. These values leave out spin–orbit coupling, which narrows the ground state's gap by 0.06 eV. The chemical potentials are bounded by the crystal's competing phases, calculated in our DFT code with r²SCAN+rVV10 at 0 K. Any lower form of its own formula is ignored.", "p-type limit: 0.55 eV, counted from the valence-band top into the gap. With the Fermi level there, interstitial Na (+) costs nothing. This is in the growth that favours p-type doping most, with chemical potentials, counted from the elements at 0 K, of −0.48 eV for Na, −0.16 eV for Hg and −0.55 eV for P, in equilibrium with solid NaHg₂ from the Materials Project and solid Na₅P₄ (structure by analogy). The limit depends on how stable solid Na₅P₄ really is, for which only a predicted structure was used.", "In that growth, with the Fermi level at the valence-band top, the formation energies, in the order in which the donors would pin it, are −0.55 eV for interstitial Na (+), 0.51 eV for Na on P (2+), 0.64 eV for interstitial Hg (2+), 0.36 eV for Hg on Na (+), 0.38 eV for the P vacancy (+), 0.42 eV for P on Hg (+), 0.96 eV for interstitial P (2+, spin 1/2), 1.47 eV for interstitial P (3+), 0.52 eV for interstitial Hg (+, spin 1/2), 0.74 eV for Hg on P (+), 1.49 eV for P on Na (2+), 0.91 eV for interstitial P (+) and 1.83 eV for P on Na (+, spin 1/2). Where a defect costs more at a greater charge, by these energies it never takes that charge with the Fermi level in the gap. For P on Na (4+) there is only a rough estimate from PBEsol, by which it would pin the Fermi level later. Interstitial Na (+) has 8 Na at 3.00 to 3.17 Å and 6 P at 3.29 to 3.36 Å.", "n-type limit: −0.43 eV, counted from the conduction-band bottom into the gap, and so inside the band. Only with the Fermi level there would the Na vacancy (−) cost nothing. This is in the growth that favours n-type doping most, with chemical potentials, counted from the elements at 0 K, of −0.38 eV for Na, −0.20 eV for Hg and −0.71 eV for P, in equilibrium with solid NaHg₂ from the Materials Project and solid Na₃P from the Materials Project.", "In that growth, with the Fermi level at the conduction-band bottom, the formation energies, in the order in which the acceptors would pin it, are 0.43 eV for the Na vacancy (−), 0.45 eV for Na on Hg (−), 1.25 eV for the Hg vacancy (2−), 3.01 eV for Hg on P (3−), 3.02 eV for interstitial P (3−), 2.16 eV for P on Na (2−), 2.32 eV for interstitial P (2−, spin 1/2), 1.38 eV for the Hg vacancy (−, spin 1/2), 1.43 eV for Hg on P (−, spin 1), 1.54 eV for the P vacancy (−, spin 1), 1.56 eV for interstitial P (−) and 2.27 eV for P on Na (−, spin 1/2). Where a defect costs more at a greater charge, by these energies it never takes that charge with the Fermi level in the gap. Around the Na vacancy (−), its 3 nearest P (at first 2.93 Å away) move about 0.15 Å outwards, its 3 nearest Na (at first 3.22 Å away) move about 0.45 Å inwards, and its 3 nearest Hg (at first 3.35 Å away) move about 0.05 Å inwards.", "The P vacancy (3+), the P vacancy (2+), P on Hg (3+), P on Hg (2+), Na on P (4+), Na on P (3+), Hg on P (3+) and Hg on P (2+) are left out, since each doesn't hold that charge here, and takes electrons from the valence band or from distant atoms. Na on P (+), the P vacancy (3−), the P vacancy (2−), P on Na (4−), P on Na (3−), Na on P (2−), Na on P (−) and Hg on P (2−) are left out, since each doesn't hold that charge here, and gives electrons to the conduction band or to distant atoms. Whether a defect holds a charge was tested only in PBEsol or r²SCAN, so a state that is left out might be held with the Fermi level between r²SCAN's band edge and HSE06's. The n-type limit lies beyond r²SCAN's own band edge, so such a state could pin the Fermi level sooner. A hole or an electron in a wide orbital that is made of a band's own states is taken to move with that band's edge from r²SCAN to HSE06. The formation energies above include that change, which is 0.33 eV for Hg on P (3−)."]}, "run_times": {"this_property": ["Our DFT code, r²SCAN single point, 2 runs (7 atoms): 5 s (50 k-points) and 8 s (256 k-points) on 4 vCPUs (AMD EPYC).", "Our DFT code, r²SCAN single point with band energies, 4 runs (7 atoms, 50 k-points): from 6 s (bands at 19 k-points) to 8 s (bands at 56 k-points) on 4 vCPUs (AMD EPYC), summing to 28 s.", "Our DFT code, HSE06 single point with band energies (7 atoms, 108 k-points, bands at 3 k-points): 36 s on 16 vCPUs (Intel Xeon).", "Our DFT code, r²SCAN single point with band energies (7 atoms, 108 k-points, bands at 4 k-points): 7 s on 4 vCPUs (Intel Xeon).", "Our DFT code, r²SCAN DFPT Γ-point phonons, permittivity and Born charges with their ground state (7 atoms, 108 k-points, further k-points of its own for the field's response): 50 s on 16 vCPUs (Intel Xeon).", "pydefect, finite-size charge corrections, 119 runs: 1 to 5 s each on 4 vCPUs, summing to 4.8 min.", "Its runs, timed or not, include those on the perfect crystal, and any on an element, but not those behind its hull of competing phases."]}}